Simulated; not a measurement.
{"formula": "TbCr2Si2", "space_group": "I4/mmm", "property": "plasma frequency and Fermi velocity", "method": {"name": "r²SCAN", "program": "Our DFT code and BoltzTraP2 26.3.1", "known_error": "In our tests on 28 metals, its plasma frequencies missed the measured ones by 13% in the median and were mostly too high, most of all in the magnets Fe and FeSn, at 1.7 and 2.6 times the measured."}, "notes": ["BoltzTraP2 interpolated the bands from 210 irreducible k-points. The sums over the Fermi surface are at 300 K, without spin–orbit coupling. The plasma frequency is Drude's, unscreened. All electrons are taken to have one mean free path λ, which isn't calculated. Correlations that make electrons heavier are left out.", "These are the figures of the magnetic order that is given, and can change much with that order.", "The remaining notes are on the crystal's structure and ground state.", "Tb is calculated as trivalent, with its 4f electrons held in the core, so their moment and levels are left out. Its PAW file is pslibrary's, regenerated with an added f projector that was set by agreement with VASP.", "r²SCAN can give a metal moments that are too large, or that the real one lacks, and can choose the wrong order.", "r²SCAN's large moments on Cr made several metals' volumes over 5% too large in our tests."], "values": {"plasma_frequency_eV": 3.08, "rms_fermi_velocity_1e5_m_per_s": 3.74, "resistivity_times_mean_free_path_1e-16_ohm_m2": 21.2, "lowest_plasma_frequency_eV": 2.65, "highest_plasma_frequency_eV": 3.27, "resistivity_times_mean_free_path_along_best_axis_1e-16_ohm_m2": 19.4, "resistivity_times_mean_free_path_along_worst_axis_1e-16_ohm_m2": 26.0}, "structure": {"cell": {"a": 3.986, "c": 10.7}, "sites": [["Tb", "2a", 0, 0, 0], ["Cr", "4d", 0, 0.5, 0.25], ["Si", "4e", 0, 0, 0.3885]], "relaxed_in": "r²SCAN", "starting_structure": "a calculated one from the Materials Project"}, "ground_state": {"method": "r²SCAN", "program": "our DFT code", "energy_above_hull_meV_per_atom": 0, "magnetic_order_without_4f_moments": "antiferromagnetic"}, "notes_on_the_results": {"notes": ["The plasma frequency is 3.27 eV in the ab plane and 2.65 along c, with a root mean square of 3.08. On their own k-mesh, these sums have 0.44 states per eV and atom at the Fermi level.", "The resistivity times λ is 19.4 × 10⁻¹⁶ Ω m² in the ab plane and 26.0 along c, with a harmonic mean of 21.2."]}, "run_times": {"this_property": ["Our DFT code, r²SCAN single point with band energies (5 atoms, 972 k-points, bands at 89 k-points, spin-polarised): 23 s on 4 vCPUs (AMD EPYC).", "Our DFT code, r²SCAN single point with band energies, 2 runs (5 atoms, 972 k-points, spin-polarised): 12 s (bands at 210 k-points) and 16 s (bands at 320 k-points) on 16 vCPUs (AMD EPYC).", "BoltzTraP2, band interpolation and Boltzmann transport, 2 runs (5 atoms, 4 bands): 7 s (89 irreducible k-points) and 8 s (210 irreducible k-points) on 4 vCPUs (AMD EPYC).", "Together these used 10 vCPU-minutes."]}}